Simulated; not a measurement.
{"formula": "ZrTaNb3", "space_group": "Cmcm", "property": "relaxed structure and formation energy", "method": {"name": "r²SCAN", "program": "dft", "known_error": "On alloys and other crystals with few anions or none in our tests, it missed measured formation enthalpies by 0.05 eV per atom and volumes by 1.5% on average. Its competing phases and elements may have used any of our builds. Put on one zero, their energies agreed within 0.13 meV per atom in nine of ten, but about one magnetic run in fifty ended in another state."}, "notes": ["A learned potential took the relaxation's first steps, and DFT finished it. No distortion of lower symmetry was looked for, except any that an order of spins or orbitals brings, so the crystal may be unstable against one.", "The values with spin–orbit coupling rest on a further run, with no atom moved. All the others leave it out.", "The hull is built from a list of measured and predicted phases of these elements, in the same method. Most of those were relaxed by a learned potential and then loosely by DFT, which in a few left the potential's cell as it was.", "In our tests the cohesive energies of 22 transition metals missed by 0.4 eV per atom on average, and a compound carries its elements' errors in proportion.", "The states at the Fermi level are averaged over about 0.1 eV.", "A label such as Nb1 counts that element's sites, in the structure's order.", "The formation energy is relative to ω-Zr (lower in r²SCAN than its usual form), bcc Ta and bcc Nb.", "Our list of phases has no other structure of this formula, so none was compared."], "structure": {"cell": {"a": 4.7, "b": 16.944, "c": 4.744}, "sites": [["Zr", "4c", 0, 0.0535, 0.25], ["Ta", "4c", 0, 0.2496, 0.25], ["Nb", "4c", 0, 0.4438, 0.25], ["Nb", "4c", 0, 0.6546, 0.25], ["Nb", "4c", 0, 0.8459, 0.25]], "relaxed_in": "r²SCAN", "before_relaxation": {"source": "a calculated one from the Alexandria database", "space_group": "Cmcm", "cell": {"a": 4.733, "b": 16.904, "c": 4.763}, "sites": [["Zr", "4c", 0, 0.0533, 0.25], ["Ta", "4c", 0, 0.2499, 0.25], ["Nb", "4c", 0, 0.4449, 0.25], ["Nb", "4c", 0, 0.6538, 0.25], ["Nb", "4c", 0, 0.846, 0.25]]}}, "values": {"formation_energy_eV_per_atom": 0.069, "energy_above_hull_meV_per_atom": 72, "cohesive_energy_eV_per_atom": 6.52, "band_gap_eV": 0.0, "states_at_fermi_level_per_eV_per_atom": 1.55, "unenhanced_sommerfeld_coefficient_mJ_per_K2_per_mol_of_atoms": 3.66, "density_g_per_cm3": 9.69, "volume_Å3_per_atom": 18.89, "magnetic_order": "none", "formation_energy_with_spin_orbit_eV_per_atom": 0.067, "band_gap_with_spin_orbit_eV": 0.0, "states_at_fermi_level_with_spin_orbit_per_eV_per_atom": 1.55, "dimensions_of_bonding": 3, "is_polar": false, "nearest_neighbours_Å": {"Ta–Nb": 2.85, "Nb–Nb": 2.88, "Zr–Nb": 2.91}, "neighbours": {"Zr": "11 Nb at 2.91 to 3.52 Å, 2 Zr at 2.99 Å and 1 Ta at 3.32 Å", "Ta": "9 Nb (8 at 2.85 to 2.87 and 1 at 3.29 Å), 1 Zr at 3.32 Å and 4 Ta at 3.34 Å", "Nb1": "7 Nb (6 at 2.88 to 3.04 and 1 at 3.57 Å), 6 Zr (2 at 3.00 and 4 at 3.34 Å) and 1 Ta at 3.29 Å", "Nb2": "4 Ta (2 at 2.85 and 2 at 2.87 Å), 8 Nb at 2.90 to 3.57 Å and 2 Zr at 2.91 Å", "Nb3": "4 Ta (2 at 2.86 and 2 at 2.87 Å), 7 Nb (2 at 2.88, 1 at 3.24 and 4 at 3.34 Å) and 3 Zr (2 at 2.92 and 1 at 3.52 Å)"}, "lowest_mixture_of_other_formulas": [{"formula": "Ta3Nb13", "space_group": "Amm2", "share_of_atoms": 0.565, "formation_energy_eV_per_atom": -0.003, "structure_is_from": "Alexandria"}, {"formula": "Ta2Nb3", "space_group": "C2/m", "share_of_atoms": 0.235, "formation_energy_eV_per_atom": -0.005, "structure_is_by_analogy": true}, {"formula": "Zr", "share_of_atoms": 0.2}], "energy_above_that_mixture_meV_per_atom": 72}, "notes_on_the_results": {"notes": ["No lower state came from starting with parallel or opposed spins."]}, "run_times": {"relaxation_and_ground_state": ["The learned potential PET-MAD, first guess at the structure, which DFT may not use (10 atoms): 12 s on 4 vCPUs (AMD EPYC).", "r²SCAN single point, 17 runs (10 atoms): from 7 s (216 k-points, light settings) to 50 s (216 k-points, spin-polarised, light settings) on 4 vCPUs, summing to 7.2 min.", "r²SCAN single point, 4 runs (20 atoms, spin-polarised, light settings): from 21 s (108 k-points) to 33 s (120 k-points) on 16 vCPUs (AMD EPYC), summing to 1.7 min.", "r²SCAN relaxation, 2 runs (10 atoms): 11 s (216 k-points, 6 steps) and 19 s (540 k-points, 5 steps) on 16 vCPUs (AMD EPYC).", "r²SCAN single point with band energies (10 atoms, 280 k-points, bands at 214 k-points): 13 s on 16 vCPUs (AMD EPYC).", "r²SCAN single point with density of states (10 atoms, 100 k-points, 800-point k-mesh for the density of states): 10 s on 16 vCPUs (AMD EPYC).", "r²SCAN+SOC single point with density of states (10 atoms, 100 k-points, 800-point k-mesh for the density of states): 25 s on 16 vCPUs (AMD EPYC).", "Together these used 77 vCPU-minutes."]}}